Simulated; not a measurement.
{"formula": "TiV5Ru6", "space_group": "Immm", "property": "magnetic ordering temperature, exchange couplings and magnons", "method": {"name": "r²SCAN linear response, with a classical Monte Carlo", "program": "The DFT code and UppASD 6.0.2"}, "notes": ["The spins are turned slightly, with all the electrons free to relax, and the energy is mapped on E = −Σ J e·e over pairs of unit vectors, so a positive J favours parallel spins.", "The Curie–Weiss temperature is much rougher than an ordering temperature, and can have the wrong sign where couplings compete.", "A coupling's neighbours are the number of such pairs that an atom of its first site has, on average.", "An element's sites are numbered as they come in the structure.", "The remaining notes are on the crystal's structure and ground state.", "r²SCAN can give a metal moments that are too large, or that the real one lacks, and can choose the wrong order."], "caution": "Some of these results are doubtful; see the notes after them.", "values": {"curie_temperature_K": 336, "mean_field_temperature_K": 406, "curie_weiss_temperature_K": 400, "model_keeps_the_order": true, "magnon_bandwidth_meV": 555, "spin_wave_stiffness_meV_Å2": 1310, "exchange_stiffness_pJ_per_m": 12, "mean_spins_with_what_they_induce_μB": {"V1": 0.38, "V2": 0.97, "V3": 0.74}, "chief_couplings": [{"pair": "V2–V3", "distance_Å": 2.95, "neighbours": 2, "J_meV": 21.6}, {"pair": "V2–V3", "distance_Å": 3.01, "neighbours": 2, "J_meV": 16.0}, {"pair": "V2–V3", "distance_Å": 5.2, "neighbours": 4, "J_meV": 3.1}, {"pair": "V1–V2", "distance_Å": 3.02, "neighbours": 4, "J_meV": 10.3}, {"pair": "V3–V3", "distance_Å": 4.2, "neighbours": 4, "J_meV": -2.5}, {"pair": "V3–V3", "distance_Å": 4.24, "neighbours": 2, "J_meV": -3.8}, {"pair": "V2–V2", "distance_Å": 4.24, "neighbours": 6, "J_meV": -4.2}, {"pair": "V1–V3", "distance_Å": 4.28, "neighbours": 8, "J_meV": -1.6}]}, "structure": {"cell": {"a": 4.242, "b": 6.013, "c": 12.783}, "sites": [["Ti", "2a", 0, 0, 0], ["V", "2d", 0.5, 0, 0.5], ["V", "4i", 0, 0, 0.332], ["V", "4j", 0.5, 0, 0.1711], ["Ru", "4h", 0, 0.2497, 0.5], ["Ru", "8l", 0, 0.2499, 0.1645]], "relaxed_in": "r²SCAN", "starting_structure": "a calculated one from the Alexandria database"}, "ground_state": {"method": "r²SCAN", "program": "dft", "energy_above_hull_meV_per_atom": 25, "magnetic_order": "ferromagnetic", "kind_of_order_is_decided_in_this_method": false}, "notes_on_the_results": {"notes": ["In this calculation it is a metal. The moment on Ru2 (0.11 μB) counts as induced, and not as a spin. Induced moments are by Hirshfeld's partitioning.", "All of one atom's couplings add up to: V1 +45.1, V2 +128, V3 +93.3 meV. The model fades them out between 12 and 24 Å, and each sum is of the faded ones, though the chief couplings are given whole. Couplings that aren't listed change these sums markedly.", "In the model this order is stable against every small turn, so no spiral, canting or other order lies lower.", "Moments this small change their size as they turn, which the model leaves out, so the temperatures may be wrong by a factor of two or more. Couplings that oppose this order cancel 35% of those that favour it. The Monte Carlo's figure is sensitive to errors in that share.", "The magnons are from linear spin-wave theory without anisotropy. The higher magnons would be broadened by the electrons' spin flips. The model holds these small moments at a fixed size, so its magnons may be far off.", "The response is on a k-mesh of 576 points, with a smearing of 0.1 eV.", "A metal's distant couplings converge slowly. In our test on 142 metals of up to 16 atoms, by the force theorem, a k-mesh 1.5 times as fine, with the couplings faded out by 36 Å, changed the mean-field temperature by a median 1%. It changed those stiffnesses and magnon speeds that we would give as values by a median 3%, and one in ten by over 14%, and it reversed the order's stability against small turns in 9 of the metals.", "The remaining notes are on the crystal's structure and ground state.", "The magnetic order is undecided, since the lowest states are too close to rank with confidence."]}, "run_times": {"this_property": ["r²SCAN single point (12 atoms, 120 k-points, spin-polarised, light settings): 15 s on 4 vCPUs (Intel Xeon).", "r²SCAN single point with exchange couplings (12 atoms, 576 k-points, spin-polarised): 11 min on 16 vCPUs (Intel Xeon).", "UppASD, classical Heisenberg Monte Carlo temperature scan with the model's ground state and spin waves (5 spins and 4,375 couplings per cell, supercells of some thousands of spins): 7.8 min on 4 vCPUs (AMD EPYC).", "Together these used 3.5 vCPU-hours."]}}